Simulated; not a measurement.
{"formula": "MgV4O10", "space_group": "P-1", "property": "band gap and magnetic moments under pressure", "method": {"name": "r²SCAN+U (U = 1 eV on V), from cells of slightly less and more volume with the shape and atoms relaxed, at 0 K", "program": "dft", "known_error": "In our tests of r²SCAN on nine mostly stiff crystals without moments, the gap's dE/d ln V was on average 1.0 eV from the measured one and its dE/dP 7 meV per GPa, though a soft crystal's error per GPa can be many times that, and those tests say nothing of a magnet's slopes."}, "notes": ["The remaining notes are on the crystal's structure and ground state.", "r²SCAN+U can choose the wrong magnetic order, or give one to a crystal that really has none.", "A U can give moments to a compound with one d electron that really has none, as it does the metal SrVO₃, and VO₂, whose ions really pair."], "caution": "Some of these results are doubtful; see the notes after them.", "structure": {"cell": {"a": 5.635, "b": 5.803, "c": 6.577, "alpha": 91.97, "beta": 103.93, "gamma": 103.05}, "sites": [["Mg", "1a", 0, 0, 0], ["V", "2i", 0.1628, 0.5525, 0.2785], ["V", "2i", 0.3941, 0.658, 0.8359], ["O", "2i", 0.0067, 0.251, 0.7813], ["O", "2i", 0.0582, 0.7199, 0.8083], ["O", "2i", 0.295, 0.574, 0.5392], ["O", "2i", 0.3834, 0.1031, 0.1328], ["O", "2i", 0.3946, 0.5749, 0.1287]], "relaxed_in": "r²SCAN+U (U = 1 eV on V)", "starting_structure": "a calculated one from the Materials Project"}, "values": {"gap_slope_with_pressure_meV_per_GPa": null, "gap_slope_with_log_volume_eV": null, "least_direct_gap_slope_with_log_volume_eV": 1.77, "log_moment_slope_with_log_volume": 0.12, "hydrostatic_bulk_modulus_GPa": 55.5}, "ground_state": {"method": "r²SCAN+U", "program": "dft", "energy_above_hull_meV_per_atom": 30, "band_gap_eV": 1.89, "magnetic_order": "antiferromagnetic"}, "notes_on_the_results": {"notes": ["With 2% less and more volume (steps of 0.02 in ln V), and the shape and atoms relaxed, in the same magnetic order, the pressure changes by +1.13 and −1.09 GPa, which is a bulk modulus of 55.5 GPa. Each 1% of volume changes a by 0.30%, b by 0.65% and c by 0.06%, and the angles too.", "The r²SCAN+U gap changes by −38 meV when squeezed and by +29 meV when stretched. Those make no single slope, as the bottom of the conduction bands moves to another k-point when squeezed. The squeezed side alone gives a dE/d ln V of 1.91 eV and the stretched side 1.45, and neither counts as a result.", "The least direct gap changes by −37 meV when squeezed and by +34 meV when stretched, so its dE/d ln V is 1.77 eV and its dE/dP is −32.0 meV per GPa.", "The integral of the spin density's size, which is 0.17 μB per atom, changes by −0.23% when squeezed and by +0.26% when stretched, so d ln m/d ln V is 0.12.", "The remaining notes are on the crystal's structure and ground state.", "The crystal's relaxation moved far from the starting structure.", "The crystal's relaxation began in space group P1 with 15 atoms in the primitive cell, and ended within 0.03 Å of the higher symmetry of space group P-1.", "Another structure of this formula, one from the Materials Project in space group P-1 too but with its atoms arranged differently, lies 10 meV per atom below the crystal."]}, "run_times": {"this_property": ["r²SCAN+U relaxation in a fixed cell, 11 runs (30 atoms, 120 k-points, spin-polarised): from 2.0 min (1 step) to 5.2 min (6 steps) on 16 vCPUs (Intel Xeon), summing to 38 min.", "r²SCAN+U single point with band energies, 3 runs (30 atoms, 120 k-points, spin-polarised): from 72 s (bands at 42 k-points) to 89 s (bands at 46 k-points) on 16 vCPUs (Intel Xeon), summing to 4.1 min.", "Together these used 11 vCPU-hours."]}}